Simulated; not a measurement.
{"formula": "AgIBr", "space_group": "P-1", "property": "orbital make-up of the electronic states", "method": {"name": "r²SCAN+rVV10, with Löwdin's projections of the states", "program": "our DFT code", "known_error": "In our tests on 61 crystals, our DFT code and VASP agreed within 0.05 eV on a centre and 1 point on a share nine times in ten, but another choice of orbitals often changes a share by 10 to 60% of itself, and typically moves a centre by 0.1 eV, or by 0.3 for an early metal's d and 0.7 for a metal's p."}, "notes": ["Our DFT code projects the states on free atoms' orbitals, made orthogonal by Löwdin's method, and our own script averages over energy, so counts and shares are approximate.", "A shell's centre is the mean energy of the middle 80% of its filled states, over all its element's atoms, and its marks are the means around their 10% and 90% points. Its count includes its share of the bonds, so a formally empty shell has one too.", "Energies are from the valence-band top, and states are counted down to −12 eV, or −17 for I 5p and Br 4p. A shell may have gaps between its marks, so its centre is a mean and needn't be a level. Weight in a distant band can pull a mark far out, and the centre too.", "The shares of the highest filled and the lowest empty state are means over any states that are degenerate with them. Those within 0.3 eV can differ, since a flatter band nearby can outweigh that state.", "The rest of the states lies in shells that aren't named, such as most elements' outer s, or in no orbital, as between the atoms. Most metals' empty p shells aren't projected on, so their neighbours' counts and shares take in part of that weight.", "These states are calculated without spin–orbit coupling, which would split Br 4p and I 5p."], "caution": "The crystal's structure or ground state is in some doubt; see the notes after the results.", "values": {"filled_shells": {"Ag 4d": {"electrons_per_atom": 9.9, "centre_eV": -2.9, "lower_mark_eV": -4.1, "upper_mark_eV": -1.3}, "I 5p": {"electrons_per_atom": 5.0, "centre_eV": -2.57, "lower_mark_eV": -5.0, "upper_mark_eV": -0.7}, "Br 4p": {"electrons_per_atom": 5.5, "centre_eV": -2.76, "lower_mark_eV": -4.6, "upper_mark_eV": -0.8}}, "shares_within_0.3_eV_of_the_valence_band_top_percent": {"I 5p": 39, "Br 4p": 32, "Ag 4d": 27, "the rest": 1}, "shares_within_0.3_eV_of_the_conduction_band_bottom_percent": {"I 5p": 77, "Br 4p": 8, "Ag 4d": 2, "the rest": 12}, "shares_of_the_highest_filled_state_percent": {"I 5p": 41, "Br 4p": 33, "Ag 4d": 26}, "shares_of_the_lowest_empty_state_percent": {"I 5p": 66, "Br 4p": 5, "Ag 4d": 2, "the rest": 27}}, "structure": {"cell": {"a": 4.177, "b": 5.679, "c": 8.821, "alpha": 113.54, "beta": 99.59, "gamma": 100.65}, "sites": [["Ag", "2i", 0.2438, 0.2283, 0.4092], ["I", "2i", 0.4061, 0.8905, 0.1069], ["Br", "2i", 0.1344, 0.6603, 0.3577]], "relaxed_in": "r²SCAN+rVV10", "starting_structure": "a calculated one from the Open Quantum Materials Database"}, "ground_state": {"method": "r²SCAN+rVV10", "program": "our DFT code", "energy_above_hull_meV_per_atom": 35, "magnetic_order": "none"}, "notes_on_the_results": {"notes": ["The remaining notes are on the crystal's structure and ground state.", "The crystal's relaxation moved far from the starting structure.", "The crystal's strongest bonds, judged by their lengths, formed layers before its relaxation, and now form a three-dimensional network.", "At its size, the gap in r²SCAN+rVV10 is typically 20 to 40% too narrow, by our tests, and can be under half the real one."]}, "run_times": {"this_property": ["Our DFT code, r²SCAN+rVV10 single point with density of states (6 atoms, 140 k-points, 980-point k-mesh for the density of states): 18 s on 16 vCPUs (AMD EPYC)."]}}